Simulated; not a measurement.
{"series": "Wet etching by H₃PO₄, with 3 further water molecules: Si(NH₂)₃ bound to SiH₃ through a bridge", "what_changes": "the bridge", "about": "These values are gathered from the members' own records, and the series may have further members that aren't given here. A pair of members is compared in the methods that have both. The methods disagree on it if two put it in opposite orders, each by more than any stated margin, and it's otherwise too close to tell if one is within that margin. Signs are counted likewise. A percentage is null where the mean size is within the margin. Agreement between methods doesn't show that they're right.", "quantities": [{"quantity": "the free-energy barrier at 25 °C, in kJ/mol, as the largest rise from the separate reactants, their complex or an intermediate", "methods_and_checks": ["Each cluster is a free molecule, whose name gives the bond that breaks after a dash, or as atoms 1 and 2 of its SMILES, and one step's rate isn't a film's etch rate. The functionals' values are def2-TZVPD single points by PySCF 2.15.1, in SMD water unless another continuum is named, on B3LYP-D4's structures, which a learned potential proposed, and with B3LYP-D4's vibrations. Any CCSD(T) is Psi4 1.11's DLPNO, with MP2's correction to the basis limit and ωB97M-V's solvation. The separate reactants are the cluster alone, and the etchant with its waters, each at 1 mol/L but for water, which is pure. Every method's barrier is along the path whose top is the lowest found by ωB97M-V, though it may start from a minimum beside that path, and every method's highest free energy is on that same path, which needn't be the lowest by the other methods. These calculations missed their check against measurements. ωB97M-V's barriers are 13 kJ/mol (17%) off on average for molecules in water, and order 49 of 53 clearly different pairs rightly, but its differences are about as far off as the measured ones are large. Against films' etch rates it's 27 kJ/mol (30%) off for Si, Ge and their compounds, and 44 (54%) too low for metals' oxides. It orders only 24 of 35 clear pairs of films rightly, and wrongly makes nitride faster than silica in dilute HF, and Ge slower than Si in H₂O₂."]}, {"quantity": "the path's highest free energy above the separate reactants at 25 °C, in kJ/mol", "methods_and_checks": ["Each cluster is a free molecule, whose name gives the bond that breaks after a dash, or as atoms 1 and 2 of its SMILES, and one step's rate isn't a film's etch rate. The functionals' values are def2-TZVPD single points by PySCF 2.15.1, in SMD water unless another continuum is named, on B3LYP-D4's structures, which a learned potential proposed, and with B3LYP-D4's vibrations. Any CCSD(T) is Psi4 1.11's DLPNO, with MP2's correction to the basis limit and ωB97M-V's solvation. The separate reactants are the cluster alone, and the etchant with its waters, each at 1 mol/L but for water, which is pure. Every method's barrier is along the path whose top is the lowest found by ωB97M-V, though it may start from a minimum beside that path, and every method's highest free energy is on that same path, which needn't be the lowest by the other methods. These calculations missed their check against measurements. ωB97M-V's barriers are 13 kJ/mol (17%) off on average for molecules in water, and order 49 of 53 clearly different pairs rightly, but its differences are about as far off as the measured ones are large. Against films' etch rates it's 27 kJ/mol (30%) off for Si, Ge and their compounds, and 44 (54%) too low for metals' oxides. It orders only 24 of 35 clear pairs of films rightly, and wrongly makes nitride faster than silica in dilute HF, and Ge slower than Si in H₂O₂."], "members": [{"member": "Si(NH₂)₃–OSiH₃", "ωB97M-V": 23.4, "PBE0-D3(BJ)": 16.0, "r²SCAN-D4": 14.2, "LC-ωPBE-D3(BJ)": 19.4, "ωB97M-V in C-PCM": 29.7}, {"member": "Si(NH₂)₃–NHSiH₃", "ωB97M-V": 7.8, "PBE0-D3(BJ)": 4.6, "r²SCAN-D4": 4.5, "LC-ωPBE-D3(BJ)": 4.6, "CCSD(T)": 16.0, "ωB97M-V in C-PCM": 18.1}, {"member": "Si(NH₂)₃–N(SiH₃)₂", "ωB97M-V": 8.5, "PBE0-D3(BJ)": 6.0, "r²SCAN-D4": 5.2, "LC-ωPBE-D3(BJ)": 4.5, "ωB97M-V in C-PCM": 20.5}], "agreement": {"margin": 4.0, "all methods": {"on_each_member's_sign": {"agree": 3, "disagree": 0}, "on_each_pair's_order": {"agree": 2, "disagree": 0, "too_close_to_tell": 1}}, "PBE0-D3(BJ) against ωB97M-V": {"on_each_member's_sign": {"agree": 3, "disagree": 0}, "on_each_pair's_order": {"agree": 2, "disagree": 0, "too_close_to_tell": 1}, "mean_difference": -4.37, "mean_absolute_difference_as_percent_of_the_mean_size": 33.0, "mean_absolute_difference_in_changes_between_members_as_percent_of_their_mean_size": 31.4}, "r²SCAN-D4 against ωB97M-V": {"on_each_member's_sign": {"agree": 3, "disagree": 0}, "on_each_pair's_order": {"agree": 2, "disagree": 0, "too_close_to_tell": 1}, "mean_difference": -5.27, "mean_absolute_difference_as_percent_of_the_mean_size": 39.8, "mean_absolute_difference_in_changes_between_members_as_percent_of_their_mean_size": 37.8}, "LC-ωPBE-D3(BJ) against ωB97M-V": {"on_each_member's_sign": {"agree": 3, "disagree": 0}, "on_each_pair's_order": {"agree": 2, "disagree": 0, "too_close_to_tell": 1}, "mean_difference": -3.73, "mean_absolute_difference_as_percent_of_the_mean_size": 28.2, "mean_absolute_difference_in_changes_between_members_as_percent_of_their_mean_size": 5.1}, "ωB97M-V in C-PCM against ωB97M-V": {"on_each_member's_sign": {"agree": 3, "disagree": 0}, "on_each_pair's_order": {"agree": 2, "disagree": 0, "too_close_to_tell": 1}, "mean_difference": 9.53, "mean_absolute_difference_as_percent_of_the_mean_size": 72.0, "mean_absolute_difference_in_changes_between_members_as_percent_of_their_mean_size": 36.5}}}, {"quantity": "the free energy of the whole reaction with the neutral reagent, between separate molecules with no explicit water at 25 °C, in kJ/mol", "methods_and_checks": ["Each cluster is a free molecule, whose name gives the bond that breaks after a dash, or as atoms 1 and 2 of its SMILES, and one step's rate isn't a film's etch rate. The functionals' values are def2-TZVPD single points by PySCF 2.15.1, in SMD water unless another continuum is named, on B3LYP-D4's structures, which a learned potential proposed, and with B3LYP-D4's vibrations. Any CCSD(T) is Psi4 1.11's DLPNO, with MP2's correction to the basis limit and ωB97M-V's solvation. The separate reactants are the cluster alone, and the etchant with its waters, each at 1 mol/L but for water, which is pure.", "Against eight measured equilibria, ωB97M-V's net reactions are 28 kJ/mol (109%) too favourable for the four in which HF replaces a borate's OH, and 6 (47%) off on average for the rest."], "members": [{"member": "Si(NH₂)₃–OSiH₃", "note": "The form of N[Si](N)(N)OP(=O)(O)O that is used has NH₃(Si) and O(P) in place of the named form's NH₂(Si) and OH(P), since none was found that is clearly lower by ωB97M-V.", "ωB97M-V": -27.8, "PBE0-D3(BJ)": -32.3, "r²SCAN-D4": -31.1, "LC-ωPBE-D3(BJ)": -33.9, "CCSD(T)": -26.2, "ωB97M-V in C-PCM": -14.1}, {"member": "Si(NH₂)₃–NHSiH₃", "note": "The form of N[Si](N)(N)OP(=O)(O)O that is used has NH₃(Si) and O(P) in place of the named form's NH₂(Si) and OH(P), since none was found that is clearly lower by ωB97M-V.", "ωB97M-V": -74.6, "PBE0-D3(BJ)": -76.4, "r²SCAN-D4": -79.8, "LC-ωPBE-D3(BJ)": -78.6, "CCSD(T)": -73.0, "ωB97M-V in C-PCM": -64.8}, {"member": "Si(NH₂)₃–N(SiH₃)₂", "note": "The form of N[Si](N)(N)OP(=O)(O)O that is used has NH₃(Si) and O(P) in place of the named form's NH₂(Si) and OH(P), since none was found that is clearly lower by ωB97M-V.", "ωB97M-V": -74.5, "PBE0-D3(BJ)": -75.7, "r²SCAN-D4": -80.7, "LC-ωPBE-D3(BJ)": -76.0, "CCSD(T)": -74.6, "ωB97M-V in C-PCM": -64.7}], "agreement": {"margin": 4.0, "all methods": {"on_each_member's_sign": {"agree": 3, "disagree": 0}, "on_each_pair's_order": {"agree": 2, "disagree": 0, "too_close_to_tell": 1}}, "PBE0-D3(BJ) against ωB97M-V": {"on_each_member's_sign": {"agree": 3, "disagree": 0}, "on_each_pair's_order": {"agree": 2, "disagree": 0, "too_close_to_tell": 1}, "mean_difference": -2.5, "mean_absolute_difference_as_percent_of_the_mean_size": 4.2, "mean_absolute_difference_in_changes_between_members_as_percent_of_their_mean_size": 7.1}, "r²SCAN-D4 against ωB97M-V": {"on_each_member's_sign": {"agree": 3, "disagree": 0}, "on_each_pair's_order": {"agree": 2, "disagree": 0, "too_close_to_tell": 1}, "mean_difference": -4.9, "mean_absolute_difference_as_percent_of_the_mean_size": 8.3, "mean_absolute_difference_in_changes_between_members_as_percent_of_their_mean_size": 6.2}, "LC-ωPBE-D3(BJ) against ωB97M-V": {"on_each_member's_sign": {"agree": 3, "disagree": 0}, "on_each_pair's_order": {"agree": 2, "disagree": 0, "too_close_to_tell": 1}, "mean_difference": -3.87, "mean_absolute_difference_as_percent_of_the_mean_size": 6.6, "mean_absolute_difference_in_changes_between_members_as_percent_of_their_mean_size": 9.8}, "CCSD(T) against ωB97M-V": {"on_each_member's_sign": {"agree": 3, "disagree": 0}, "on_each_pair's_order": {"agree": 2, "disagree": 0, "too_close_to_tell": 1}, "mean_difference": 1.03, "mean_absolute_difference_as_percent_of_the_mean_size": 1.9, "mean_absolute_difference_in_changes_between_members_as_percent_of_their_mean_size": 3.6}, "ωB97M-V in C-PCM against ωB97M-V": {"on_each_member's_sign": {"agree": 3, "disagree": 0}, "on_each_pair's_order": {"agree": 2, "disagree": 0, "too_close_to_tell": 1}, "mean_difference": 11.1, "mean_absolute_difference_as_percent_of_the_mean_size": 18.8, "mean_absolute_difference_in_changes_between_members_as_percent_of_their_mean_size": 8.3}}}]}